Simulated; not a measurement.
{"material": "amorphous SiO₂/largely crystalline HfO₂ with an oxide layer of 50% Al and 50% Bi", "family": "dipole layers between amorphous silica and largely crystalline hafnia", "design": {"dopant": "Bi", "codopant": "Al", "share": 50}, "added_cations_1e14_per_cm2": {"Al": 3.63, "Bi": 3.63}, "method": "Learned potentials made this structure. NEP89 quenched the two films, and PET-MAD relaxed them, and then, with every mass set to 25 u, melted the middle of the stack at 5000 K, held it at 3200 K for 4.5 ps, cooled it to 1400 K in 9 ps and then to 100 K, and relaxed it. r²SCAN at 500 eV (PAW, Γ point, dipole correction) then relaxed it for up to 12 steps, towards 0.12 eV/Å. Atoms tagged 0 stayed where the potentials put them, and those tagged 2 moved as one body. The undoped stacks' and crystalline oxides' values were calculated beforehand in the DFT code, with the same PAW files. A threshold shift is the vacuum step of a blank, which is the same stack with a layer of HfO₂, less this stack's.", "check_against_measurements": "This method missed its check: for six elements, differences between mean shifts were 0.32 V off, where 0.25 was allowed and predicting no change gives 0.44. That supports a large change's direction, and not its size. The other quantities are unchecked. Measured with Al alone, in other stacks: +40 mV for each 10¹⁴/cm² (Suarez-Segovia et al., IEEE Electron Device Letters), and +0.12 V for 0.56 nm of its oxide (Zheng et al., IEEE Transactions on Electron Devices, 2022). No measured shift was compared for Bi.", "limits": "There is no silicon channel, gate metal or fixed charge, and the layer was put at the interface by hand. The potentials have no explicit long-range electrostatics. PET-MAD's energies favour large dipoles more than r²SCAN's do, so it probably exaggerates differences between layers. The slab's free faces can set its gap. The melt's height is fixed by an assumed volume for each oxide, which the added thickness mostly repeats.", "note": "This is one small glass. Its step scatters from glass to glass by 0.6 to 1.2 V, depending on the layer, so only the mean of many is a prediction. A state's shares are as the DFT code divides it among the atoms, and another division would give other shares.", "zero_of_the_shifts": "The blank only adds HfO₂ to HfO₂, which should shift nothing, yet its vacuum step lies 0.26 ± 0.05 V from that of the stack with no layer, for an unknown cause. So the zero of these shifts is unsure by about that much, and those from the blank were mostly more negative than the measured ones.", "threshold_shift_of_all_cells_V": {"mean": -0.333, "standard_error": 0.073, "cells": 126, "mean_from_the_stack_with_no_layer": -0.07}, "r2SCAN": {"vacuum_step_hafnia_less_silica_eV": -1.935, "slab_gap_eV": 3.629, "highest_filled_state_shares": {"O": 0.88, "Si": 0.01, "Hf": 0.01, "Bi": 0.09, "Al": 0.01}, "lowest_empty_state_shares": {"O": 0.46, "Si": 0.01, "Hf": 0.11, "Bi": 0.41, "Al": 0.0}, "threshold_shift_V": 0.521, "largest_force_left_eV_per_angstrom": 0.088, "dopants": {"Al": {"effective_coordination_number": 4.11, "oxygen_bond_angstrom": 1.783, "share_of_its_oxygens_on_Si": 0.62, "share_of_its_oxygens_on_Hf": 0.15}, "Bi": {"effective_coordination_number": 4.17, "oxygen_bond_angstrom": 2.26, "share_of_its_oxygens_on_Si": 0.28, "share_of_its_oxygens_on_Hf": 0.72}}, "Si_O_Si_bridges": 43, "oxygens_on_one_Si": 10, "O_O_bonds": 0}, "structure_from_the_learned_potentials": {"cell_angstrom": [10.5, 10.5, 29.0], "elements": "O O O O O Si Si O Si Si Si O Si Si O O O Si O Si Si O O Si Si Si O O O O O Si O O O O O O O O Si O O O Si O O O O O O O O Si O O O Si Si O Si Si Si O Si O Si O O O O O Hf O O O Hf O Hf O O O O O O O Hf O O O Hf Hf O O O O Hf O O O O O O Hf Hf O Hf O Hf O O Hf O O Hf Hf O O Hf O Hf O Hf O Hf O Hf O O Hf O Hf O O Hf O O O O O O O Hf Hf Bi O O O O Al O Bi O O Al Al O Bi Al O O O O Bi", "tags": "10101100000011110010110100110001001100111010000101011100101101001011011021122222121211221221222121211111111222211122211221121112221212122121121111111111111111111111", "positions_angstrom": [[9.86, 7.451, 10.748], [6.463, 9.793, 5.326], [9.982, 5.853, 12.96], [7.145, 3.904, 5.707], [5.563, 5.323, 12.265], [9.277, 0.851, 9.068], [5.062, 9.721, 6.164], [4.737, 3.018, 6.25], [2.286, 0.317, 6.244], [1.471, 7.931, 7.513], [6.609, 5.971, 8.599], [3.157, 4.156, 7.98], [2.274, 4.101, 12.263], [9.251, 6.187, 11.533], [1.21, 8.206, 9.102], [3.742, 3.664, 12.84], [5.326, 6.929, 8.225], [5.747, 4.28, 6.442], [1.942, 5.3, 13.337], [3.699, 2.698, 7.44], [0.242, 8.764, 10.3], [5.187, 2.807, 10.97], [3.79, 0.089, 5.608], [5.266, 3.719, 12.304], [8.681, 3.822, 6.275], [6.807, 9.943, 8.593], [9.764, 9.984, 9.787], [5.429, 8.036, 11.817], [4.597, 8.189, 6.054], [6.177, 4.528, 7.993], [0.676, 4.201, 8.619], [4.152, 1.782, 10.189], [8.748, 3.639, 7.895], [8.982, 10.395, 5.387], [1.305, 2.874, 12.558], [6.654, 6.086, 10.156], [1.889, 9.407, 6.955], [8.011, 6.479, 7.879], [9.678, 2.257, 9.826], [7.645, 0.816, 8.943], [2.159, 3.895, 9.334], [4.516, 2.015, 8.659], [4.83, 1.205, 14.836], [9.978, 0.842, 7.603], [9.97, 1.032, 5.987], [5.452, 10.163, 7.703], [8.366, 7.775, 5.564], [2.603, 2.424, 10.062], [2.732, 6.909, 7.26], [1.035, 9.355, 11.535], [0.962, 0.732, 5.38], [3.248, 9.879, 15.895], [4.419, 0.235, 10.705], [0.504, 5.308, 14.094], [9.45, 2.54, 5.628], [2.49, 1.681, 7.117], [7.815, 6.692, 12.198], [7.912, 9.303, 5.905], [5.591, 9.676, 11.335], [6.501, 9.292, 10.021], [9.066, 6.73, 6.619], [6.294, 6.64, 11.626], [4.341, 6.862, 6.915], [4.889, 5.607, 6.01], [3.296, 0.633, 14.831], [9.337, 5.275, 5.937], [9.686, 3.792, 9.246], [6.221, 10.492, 12.56], [0.046, 7.358, 6.949], [2.274, 4.759, 10.738], [9.277, 4.875, 10.46], [7.828, 9.237, 7.539], [9.47, 9.362, 22.134], [1.393, 5.962, 19.346], [3.953, 0.613, 18.147], [0.083, 0.612, 21.854], [6.801, 7.611, 23.225], [5.65, 2.362, 23.664], [4.21, 2.36, 22.145], [2.842, 9.353, 23.607], [6.703, 5.657, 19.19], [0.398, 5.862, 23.67], [0.104, 0.655, 13.91], [5.65, 5.865, 23.664], [0.848, 6.047, 15.524], [9.282, 2.41, 20.01], [6.802, 4.112, 23.23], [2.841, 5.856, 23.618], [1.018, 4.086, 17.8], [0.083, 4.11, 21.858], [9.467, 2.362, 22.137], [2.523, 7.613, 19.505], [2.805, 0.61, 21.659], [5.33, 4.11, 21.848], [2.842, 2.352, 23.623], [3.946, 2.413, 20.001], [9.469, 5.862, 22.133], [2.352, 1.954, 15.191], [0.398, 2.359, 23.674], [6.09, 3.05, 16.712], [6.651, 9.263, 19.85], [1.394, 9.296, 19.688], [5.271, 5.692, 16.119], [5.216, 2.211, 18.351], [0.182, 5.947, 17.447], [6.722, 2.486, 19.635], [10.411, 9.44, 18.188], [5.332, 7.608, 21.839], [4.213, 5.858, 22.144], [2.808, 7.598, 21.658], [8.089, 2.366, 23.602], [7.874, 7.542, 19.529], [3.938, 9.361, 20.018], [3.954, 7.705, 18.023], [1.55, 7.607, 23.243], [1.548, 4.107, 23.25], [8.058, 4.112, 21.645], [1.269, 7.8, 17.49], [5.086, 6.004, 18.044], [8.058, 0.616, 21.645], [6.799, 0.612, 23.228], [9.125, 5.844, 19.995], [2.497, 0.617, 19.532], [8.089, 9.362, 23.595], [2.504, 4.164, 19.446], [1.457, 2.4, 19.672], [7.781, 0.576, 19.575], [2.806, 4.1, 21.666], [0.399, 9.36, 23.671], [4.215, 9.358, 22.136], [9.162, 0.598, 18.213], [1.55, 0.608, 23.246], [1.15, 0.577, 17.937], [0.086, 7.612, 21.849], [8.028, 4.114, 19.574], [5.65, 9.362, 23.657], [8.09, 5.866, 23.597], [9.187, 9.265, 19.947], [8.06, 7.61, 21.642], [6.411, 0.51, 18.04], [3.907, 5.865, 19.922], [5.328, 0.612, 21.843], [10.469, 2.277, 18.188], [5.206, 9.406, 18.43], [4.497, 3.763, 15.508], [9.217, 7.609, 17.981], [6.19, 3.0, 13.437], [9.48, 9.457, 16.162], [10.476, 3.822, 14.556], [0.9, 2.271, 14.178], [1.055, 8.532, 14.237], [8.379, 3.432, 15.682], [9.939, 1.935, 16.123], [7.805, 1.086, 14.74], [6.3, 1.192, 13.84], [1.221, 9.895, 13.151], [3.984, 4.09, 17.959], [2.508, 7.918, 15.476], [9.384, 0.472, 15.221], [8.915, 5.78, 16.293], [2.806, 0.099, 13.392], [8.861, 3.672, 17.808], [6.53, 7.805, 17.761], [8.075, 7.699, 16.04]]}, "structure_after_r2SCAN": {"cell_angstrom": [10.5, 10.5, 29.0], "elements": "O O O O O Si Si O Si Si Si O Si Si O O O Si O Si Si O O Si Si Si O O O O O Si O O O O O O O O Si O O O Si O O O O O O O O Si O O O Si Si O Si Si Si O Si O Si O O O O O Hf O O O Hf O Hf O O O O O O O Hf O O O Hf Hf O O O O Hf O O O O O O Hf Hf O Hf O Hf O O Hf O O Hf Hf O O Hf O Hf O Hf O Hf O Hf O O Hf O Hf O O Hf O O O O O O O Hf Hf Bi O O O O Al O Bi O O Al Al O Bi Al O O O O Bi", "tags": "10101100000011110010110100110001001100111010000101011100101101001011011021122222121211221221222121211111111222211122211221121112221212122121121111111111111111111111", "positions_angstrom": [[9.652, 7.471, 10.56], [6.463, 9.793, 5.326], [10.036, 5.962, 12.762], [7.145, 3.904, 5.707], [5.482, 5.308, 12.21], [9.267, 0.864, 9.059], [5.062, 9.721, 6.164], [4.737, 3.018, 6.25], [2.286, 0.317, 6.244], [1.471, 7.931, 7.513], [6.609, 5.971, 8.599], [3.157, 4.156, 7.98], [2.19, 3.994, 12.239], [9.168, 6.206, 11.418], [1.195, 8.186, 9.094], [3.694, 3.612, 12.756], [5.326, 6.929, 8.225], [5.747, 4.28, 6.442], [1.871, 5.166, 13.356], [3.699, 2.698, 7.44], [0.162, 8.726, 10.233], [5.139, 2.776, 10.906], [3.79, 0.089, 5.608], [5.217, 3.703, 12.214], [8.681, 3.822, 6.275], [6.807, 9.943, 8.593], [9.756, 10.004, 9.772], [5.366, 7.996, 11.763], [4.597, 8.189, 6.054], [6.177, 4.528, 7.993], [0.676, 4.201, 8.619], [4.098, 1.743, 10.157], [8.748, 3.639, 7.895], [8.982, 10.395, 5.387], [1.267, 2.75, 12.572], [6.666, 6.069, 10.153], [1.889, 9.407, 6.955], [8.011, 6.479, 7.879], [9.68, 2.26, 9.824], [7.634, 0.819, 8.953], [2.142, 3.874, 9.316], [4.516, 2.015, 8.659], [4.632, 1.216, 14.661], [9.978, 0.842, 7.603], [9.97, 1.032, 5.987], [5.452, 10.163, 7.703], [8.366, 7.775, 5.564], [2.557, 2.387, 10.026], [2.732, 6.909, 7.26], [0.947, 9.182, 11.522], [0.962, 0.732, 5.38], [3.43, 9.691, 15.816], [4.345, 0.194, 10.671], [0.356, 5.267, 13.954], [9.45, 2.54, 5.628], [2.49, 1.681, 7.117], [7.758, 6.651, 12.208], [7.912, 9.303, 5.905], [5.516, 9.63, 11.282], [6.474, 9.277, 10.006], [9.066, 6.73, 6.619], [6.243, 6.615, 11.602], [4.341, 6.862, 6.915], [4.889, 5.607, 6.01], [3.182, 0.492, 14.769], [9.337, 5.275, 5.937], [9.681, 3.785, 9.228], [6.133, 10.424, 12.521], [0.046, 7.358, 6.949], [2.208, 4.704, 10.743], [9.22, 4.863, 10.412], [7.828, 9.237, 7.539], [8.974, 9.367, 21.722], [0.918, 5.945, 19.06], [3.446, 0.743, 17.765], [-0.414, 0.617, 21.443], [6.305, 7.617, 22.813], [5.154, 2.367, 23.252], [3.714, 2.365, 21.733], [2.346, 9.359, 23.195], [6.243, 5.671, 18.839], [-0.098, 5.868, 23.258], [-0.123, 0.598, 13.682], [5.154, 5.87, 23.252], [0.625, 5.988, 15.392], [8.821, 2.426, 19.614], [6.306, 4.118, 22.818], [2.344, 5.862, 23.206], [0.587, 4.072, 17.494], [-0.413, 4.115, 21.446], [8.971, 2.367, 21.725], [2.028, 7.622, 19.138], [2.309, 0.616, 21.247], [4.834, 4.115, 21.436], [2.345, 2.358, 23.211], [3.49, 2.467, 19.626], [8.972, 5.867, 21.721], [2.116, 1.714, 15.128], [-0.098, 2.364, 23.262], [5.699, 3.288, 16.464], [6.144, 9.263, 19.322], [0.891, 9.299, 19.382], [4.604, 5.804, 15.721], [4.78, 2.271, 17.995], [-0.292, 5.931, 17.225], [6.274, 2.475, 19.274], [9.93, 9.421, 17.862], [4.836, 7.613, 21.427], [3.717, 5.863, 21.732], [2.312, 7.603, 21.247], [7.593, 2.371, 23.19], [7.329, 7.558, 19.109], [3.455, 9.391, 19.545], [3.451, 7.659, 17.654], [1.054, 7.612, 22.832], [1.052, 4.112, 22.838], [7.562, 4.117, 21.233], [0.812, 7.784, 17.253], [4.629, 6.022, 17.685], [7.562, 0.621, 21.233], [6.303, 0.618, 22.816], [8.682, 5.823, 19.557], [2.023, 0.601, 19.156], [7.593, 9.368, 23.183], [2.037, 4.15, 19.09], [0.994, 2.375, 19.329], [7.271, 0.543, 19.143], [2.309, 4.105, 21.254], [-0.097, 9.365, 23.259], [3.719, 9.364, 21.724], [8.676, 0.613, 17.786], [1.054, 0.613, 22.834], [0.684, 0.528, 17.589], [-0.41, 7.618, 21.438], [7.57, 4.112, 19.163], [5.154, 9.367, 23.246], [7.594, 5.871, 23.185], [8.676, 9.289, 19.556], [7.564, 7.615, 21.23], [5.904, 0.561, 17.602], [3.446, 5.868, 19.535], [4.832, 0.617, 21.431], [10.043, 2.264, 17.854], [4.616, 9.474, 17.831], [3.976, 3.828, 15.296], [8.71, 7.61, 17.615], [6.15, 2.97, 13.3], [9.089, 9.408, 15.834], [10.21, 3.817, 14.289], [0.637, 2.187, 14.168], [0.732, 8.567, 14.264], [8.058, 3.447, 15.28], [9.788, 1.946, 15.748], [7.586, 1.136, 14.612], [6.105, 1.198, 13.711], [1.027, 9.828, 13.093], [3.506, 4.111, 17.596], [2.24, 7.783, 15.314], [9.142, 0.444, 14.972], [8.568, 5.806, 15.871], [2.673, -0.171, 13.4], [8.482, 3.695, 17.413], [6.031, 7.756, 17.305], [7.664, 7.697, 15.631]]}, "run_times": ["melt and quench of 2 cells with the learned potential PET-MAD, 64 runs (164 atoms): 3,528 to 5,524 s each on 4 vCPUs (AMD EPYC).", "r²SCAN relaxation, 128 runs (164 atoms): 132 to 892 s each on 16 vCPUs (AMD EPYC, Intel Xeon).", "HSE06 single point, 4 runs (164 atoms): 434 to 742 s each on 16 vCPUs (AMD EPYC, Intel Xeon)."]}